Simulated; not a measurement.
{"formula": "Sc6Ag5", "space_group": "Immm", "property": "Bader charges", "method": {"name": "r²SCAN, with Bader's analysis of the density", "program": "our DFT code", "known_error": "In our tests on over 100 crystals, our DFT code's and VASP's mean charges of an element differed by 0.01 e in the median, and by about 0.3 e at most, in perchlorates, where our DFT code's match a calculation with all the electrons."}, "notes": ["Sites are numbered by element in the order of the structure's list, and are given only where an element's atoms differ by 0.05 e or more.", "A Bader charge is not an oxidation state: in a salt it's usually smaller, and in an alloy it also counts how the atoms share the space.", "Our own script averages the atoms' charges, and gives any maximum of the density on a bond between two like atoms of a non-metal or metalloid to those atoms.", "Electrons between the atoms, as in an electride, count as an atom's unless the density has a maximum there."], "values": {"mean_charges_e": {"Sc": 1.47, "Ag": -1.77}, "charges_of_unlike_sites_e": {"Sc1": 1.42, "Sc2": 1.5, "Ag1": -2.04, "Ag2": -1.47, "Ag3": -1.93}, "mean_basin_volumes_Å3": {"Sc": 13.4, "Ag": 30.2}}, "structure": {"cell": {"a": 4.749, "b": 6.838, "c": 14.247}, "sites": [["Sc", "4g", 0, 0.2576, 0], ["Sc", "8l", 0, 0.2442, 0.3397], ["Ag", "2b", 0, 0.5, 0.5], ["Ag", "4i", 0, 0, 0.1716], ["Ag", "4j", 0.5, 0, 0.324]], "relaxed_in": "r²SCAN", "starting_structure": "a calculated one from the Alexandria database"}, "ground_state": {"method": "r²SCAN", "program": "our DFT code", "energy_above_hull_meV_per_atom": 85, "magnetic_order": "none"}, "run_times": {"this_property": ["Our DFT code, r²SCAN single point with Bader charges (11 atoms, 432 k-points): 9 s on 16 vCPUs (AMD EPYC)."]}}